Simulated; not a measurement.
{"formula": "Ba2OsO5(OH)", "space_group": "Cm", "property": "electric field gradients and quadrupole couplings", "method": {"name": "r²SCAN", "program": "dft", "known_error": "These runs use the DFT code's usual PAW data, as the ground state did."}, "notes": ["The gradients are for atoms at rest. Vzz is the tensor's principal value of largest size. A coupling is the size of eQVzz/h, for the isotope's tabulated quadrupole moment Q (Stone, IAEA, INDC(NDS)-0833, 2021). A site's number counts its element's sites in the structure's order.", "Spin–orbit coupling is left out, which can move the gradients at and beside Os. In our tests it moved some heavy elements' by next to nothing, and Bi's in Bi₂Se₃ by over half.", "We haven't compared a gradient at Os with measurement, so the known error doesn't cover it.", "The gradients are those of the magnetic state, whose order, uneven filling of the orbitals or slight distortion can give a site a gradient or an asymmetry that the structure's symmetry forbids. Where it makes a site's atoms differ, the largest is given. An NQR line leaves out the hyperfine field of that order, which would split it.", "Our tests had no ²H. Where water or a CH₃, NH₃ or NH₄ group turns, a measured coupling is an average, and can be far smaller.", "The gradient at Os depends on how its open d shell is filled, which spin–orbit coupling, left out here, can change. In our tests on four salts of Fe with nearly degenerate d orbitals, the splittings were mostly 1.6 to 3 times too large.", "The remaining notes are on the crystal's structure and ground state.", "The magnetic orders were compared without spin–orbit coupling, which is strong on Os, and can change which is lowest.", "r²SCAN can choose the wrong magnetic order, or give one to a crystal that really has none."], "caution": "Some of these results are doubtful; see the notes after them.", "values": {"sites": {"Ba": {"Vzz_1e21_V_per_m2": 9.13, "asymmetry": 0.6, "isotope": "137Ba", "quadrupole_coupling_size_MHz": 52.1, "highest_NQR_line_MHz": 27.5}, "Os": {"Vzz_1e21_V_per_m2": 22.4, "asymmetry": 0.82, "Vzz_axis": "along a (towards a neighbouring O)", "isotope": "189Os", "quadrupole_coupling_size_MHz": 466, "highest_NQR_line_MHz": 258}, "O1": {"Vzz_1e21_V_per_m2": 12.0, "asymmetry": 0.4, "isotope": "17O", "quadrupole_coupling_size_MHz": 7.4, "highest_NQR_line_MHz": 2.16}, "O2": {"Vzz_1e21_V_per_m2": 5.88, "asymmetry": 0.49, "isotope": "17O", "quadrupole_coupling_size_MHz": 3.64, "highest_NQR_line_MHz": 1.05}, "O3": {"Vzz_1e21_V_per_m2": 5.13, "asymmetry": 0.7, "isotope": "17O", "quadrupole_coupling_size_MHz": 3.18, "highest_NQR_line_MHz": 0.883}, "O4": {"Vzz_1e21_V_per_m2": -7.64, "asymmetry": 0.59, "isotope": "17O", "quadrupole_coupling_size_MHz": 4.73, "highest_NQR_line_MHz": 1.34}, "O5": {"Vzz_1e21_V_per_m2": 3.37, "asymmetry": 0.85, "isotope": "17O", "quadrupole_coupling_size_MHz": 2.09, "highest_NQR_line_MHz": 0.566}, "H": {"Vzz_1e21_V_per_m2": 4.04, "asymmetry": 0.02, "isotope": "2H", "quadrupole_coupling_size_MHz": 0.279, "highest_NQR_line_MHz": 0.211}}}, "structure": {"cell": {"a": 8.005, "b": 9.055, "c": 5.479, "beta": 133.03}, "sites": [["Ba", "4b", 0, 0.2367, 0], ["Os", "2a", 0.5013, 0, 0.5041], ["O", "2a", 0.1829, 0, 0.3986], ["O", "2a", 0.2842, 0, 0.0513], ["O", "2a", 0.6197, 0, 0.9236], ["O", "2a", 0.7565, 0, 0.5733], ["O", "4b", 0.4972, 0.2108, 0.5021], ["H", "2a", 0.1889, 0, 0.5813]], "relaxed_in": "r²SCAN", "starting_structure": "a calculated one from the Alexandria database"}, "ground_state": {"method": "r²SCAN", "program": "dft", "energy_above_hull_meV_per_atom": 0, "magnetic_order": "antiferromagnetic"}, "notes_on_the_results": {"notes": ["By Löwdin's projections in the DFT code, Os's d orbitals hold 5.51 electrons, and dxy + dx²−y² − (dxz + dyz)/2 − dz² is −0.18, with z along the axis of Vzz. These counts move charge from anions to cations, so they compare only between sites with like neighbours, and to about 0.03 electron. A positive imbalance makes Vzz more positive, but uneven p orbitals, which aren't counted, often outweigh it.", "Where the asymmetry is near 1, Vzz's sign and axis say little.", "The remaining notes are on the crystal's structure and ground state.", "Without a U, the gap in r²SCAN of a compound with moments on an open d shell can be several times too narrow."]}, "run_times": {"this_property": ["r²SCAN single point with electric field gradients (20 atoms, 128 k-points, spin-polarised): 3.4 min on 4 vCPUs (Intel Xeon).", "r²SCAN single point (20 atoms, 128 k-points, spin-polarised): 80 s on 16 vCPUs (Intel Xeon).", "Together these used 35 vCPU-minutes."]}}